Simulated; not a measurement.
{"formula": "CsBe2F5", "space_group": "P4_132", "property": "band gap under pressure", "method": {"name": "r²SCAN, from cells of slightly less and more volume with the shape and atoms relaxed, at 0 K", "program": "our DFT code", "known_error": "In our tests of r²SCAN on nine mostly stiff crystals without moments, the gap's dE/d ln V was on average 1.0 eV from the measured one and its dE/dP 7 meV per GPa, though a soft crystal's error per GPa can be many times that."}, "notes": ["The remaining notes are on the crystal's structure and ground state.", "The gap of a halide in r²SCAN is typically 25 to 35% too narrow, by our tests."], "structure": {"cell": {"a": 7.894}, "sites": [["Cs", "4a", 0.375, 0.375, 0.375], ["Be", "8c", 0.1052, 0.1052, 0.1052], ["F", "8c", 0.7532, 0.7532, 0.7532], ["F", "12d", 0.125, 0.0428, 0.2928]], "relaxed_in": "r²SCAN", "starting_structure": "a measured one from the Crystallography Open Database"}, "values": {"gap_slope_with_pressure_meV_per_GPa": 179, "gap_slope_with_log_volume_eV": -4.55, "least_direct_gap_slope_with_log_volume_eV": -4.62, "hydrostatic_bulk_modulus_GPa": 25.4}, "ground_state": {"method": "r²SCAN", "program": "our DFT code", "energy_above_hull_meV_per_atom": 0, "band_gap_eV": 8.24, "magnetic_order": "none"}, "notes_on_the_results": {"notes": ["With 2% less and more volume (steps of 0.02 in ln V), and the shape and atoms relaxed, the pressure changes by +0.54 and −0.48 GPa, which is a bulk modulus of 25.4 GPa.", "The r²SCAN gap changes by +91 meV when squeezed and by −91 meV when stretched, so dE/d ln V is −4.55 eV and dE/dP is 179.1 meV per GPa.", "The least direct gap changes by +92 meV when squeezed and by −92 meV when stretched, so its dE/d ln V is −4.62 eV and its dE/dP is 181.6 meV per GPa.", "The remaining notes are on the crystal's structure and ground state.", "An estimate puts this formula's other structure higher. It rests on a stored DFT result in VASP's r²SCAN+rVV10, shifted by a fit to the scale of our DFT code's r²SCAN. Only the shift depends on a structure that a learned potential relaxed."]}, "run_times": {"this_property": ["Our DFT code, r²SCAN relaxation in a fixed cell, 3 runs (32 atoms, 5×5×5 k-mesh): from 13 s (2 steps) to 22 s (4 steps) on 16 vCPUs (AMD EPYC), summing to 57 s.", "Our DFT code, r²SCAN single point with band energies, 3 runs (32 atoms, 3×3×3 k-mesh, bands at 18 k-points): 11 to 12 s each on 16 vCPUs (AMD EPYC), summing to 34 s.", "Together these used 24 vCPU-minutes."]}}